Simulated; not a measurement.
{"material": "Cmcm ScGe₂(010) on Im-3m W(110)", "family": "joints between two conductors", "design": {"substrate": "W", "film": "ScGe2", "fit": 1}, "method": "One abrupt interface between two stoichiometric slabs in vacuum, at 0 K, with the film strained to the substrate. Indices are on the axes of each space group's standard setting. Each crystal was relaxed beforehand in r²SCAN+rVV10 in VASP. The learned potential PET-MAD ranked its faces and endings, and with D3 chose the arrangement, and but for magnetic metals and some other magnets set the film's thinning and inner displacements and each slab's far face, which DFT holds as they are. r²SCAN+rVV10 in our DFT code (PAW, 480 eV, dipole correction) relaxed up to 6 Å on each side of the interface, and the same atoms of each slab alone, for up to three pairs of endings. The values are those of the pair with the highest work of separation less the cost of its two cuts, which is the potential's less what the bare slabs gain in DFT.", "check_against_measurements": {"summary": "The works were compared with published values for 30 pairs. The 6 pairs of solid elements, whose values rest on estimated surface energies, were 0.27 J/m² off (root mean square), but the 24 of a metal on a carbide, nitride or boride, mostly measured as liquid drops and then raised by 28% (the median by which the solid metals' calculated surface energies exceed their liquids' measured surface tensions), were 1.3 J/m² too high on average, and their differences hardly beat predicting none (1.15 against 1.26 J/m²). The work functions of 41 faces, nearly all of elements, were 0.31 eV off, and 0.11 eV too low on average. Works between other compounds, and the distance, are unchecked. About a fifth of the library was added after this comparison: most of its magnets, ordered alloys and semimetals, every crystal of over 24 atoms, and those with Pr, Nd or a noble gas.", "properties": {"work of separation": {"bar": "missed, with an error in a change of 1.18 J/m², against a bar of 0.45 and 1.44 for predicting no change", "least_change_taken_as_resolved": "1.45 J/m²"}, "contact potential": {"bar": "missed, with an error in a change of 0.41 eV, against a bar of 0.30 and 0.82 for predicting no change", "least_change_taken_as_resolved": "0.45 eV"}}}, "warnings": ["Nothing tests how far the two crystals would react in time, or whether this interface could be grown. Other faces, endings or oxygen contents can give very different values."], "substrate": {"formula": "W", "space_group": "Im-3m", "lattice_lengths_A": [3.159, 3.159, 3.159], "face": "(110)", "cells_in_the_ending": 1, "outer_planes_before_relaxing": "W, W at 2.2 Å", "bare_work_function_eV": 4.98}, "film": {"formula": "ScGe2", "space_group": "Cmcm", "lattice_lengths_A": [3.868, 14.955, 3.777], "face": "(010)", "cells_in_the_ending": 1, "outer_planes_before_relaxing": "Ge₂, Sc at 2.2 Å, Ge at 2.9 Å", "on_the_relaxed_bare_face": "each element's outermost atom lies at a depth of 0.0 Å for Ge and 2.3 Å for Sc", "note": "The lattice lengths are the unstrained crystal's, and the bare levels the strained film's.", "bare_work_function_eV": 5.06}, "fit": "3 cells of ScGe₂(010) on 6 of W(110), with [101] along [1-1-1], in 42.3 Å² and 72 atoms; the film is strained by +1.4% and −4.8% in the plane and +1.9% along its normal", "values": {"work_of_separation_J_per_m2": 4.63, "shortest_distance_across_A": 2.64, "contact_potential_eV": 0.08}, "standard_errors": {}, "definitions": {"work_of_separation_J_per_m2": "The energy to part the interface into two relaxed slabs, with the film still strained.", "shortest_distance_across_A": "The shortest distance between an atom of the substrate and one of the film.", "contact_potential_eV": "The film's work function less the substrate's, on the bare faces that join."}, "search": ["the learned potential PET-MAD, with D3's dispersion, relaxed 32 placings of 2 pairs of endings, and has a work of separation of 4.44 J/m² for this one", "ScGe₂ ends, before relaxing and in one cell of its face, in Ge₂, Sc at 2.2 Å, Ge at 2.9 Å"], "other_endings": ["in the same DFT with ScGe₂ ending in Sc, Ge at 0.7 Å, Ge at 2.4 Å, which ranks 0.91 J/m² behind: contact potential −0.67 eV and work of separation 3.65 J/m², with a bare work function of 4.31 eV for ScGe₂ and Ge–W nearest across (its joined cell's furthest atom, of Ge, moved 1.70 Å; less sure, for a rearranged joined cell and a rearranged bare slab)"], "bonding": "shortest distance across 2.64 Å (Ge–W, the film's atom first); contacts within 1.17 times their covalent radii and 0.7 Å of both atoms' shortest: Ge–W 47.2 per nm² at 2.64–3.20 Å", "structure": {"cell_A": [[5.471, 0.0, 0.0], [-2.736, 7.738, 0.0], [0.0, 0.0, 40.32]], "symbols": "W W W W W W W W W W W W W W W W W W W W W W W W W W W W W W W W W W W W Sc Ge Ge Sc Ge Ge Sc Ge Ge Sc Ge Ge Sc Ge Ge Sc Ge Ge Sc Ge Ge Sc Ge Ge Sc Ge Ge Sc Ge Ge Sc Ge Ge Sc Ge Ge", "substrate_atoms": 36, "positions_from_the_learned_potential_A": [[0.91, 1.29, 7.17], [0.0, 0.0, 9.32], [0.91, 1.29, 11.55], [-2.73, 7.73, 13.79], [0.91, 1.29, 16.0], [0.04, 0.02, 18.32], [0.0, 3.87, 7.17], [-0.91, 2.58, 9.32], [0.0, 3.87, 11.55], [4.56, 2.58, 13.78], [-0.0, 3.88, 15.99], [4.55, 2.59, 18.16], [-0.91, 6.45, 7.17], [-1.82, 5.16, 9.32], [-0.91, 6.45, 11.55], [3.64, 5.17, 13.79], [-0.91, 6.45, 16.06], [3.62, 5.13, 18.24], [3.65, 1.29, 7.17], [2.74, 0.0, 9.32], [3.65, 1.29, 11.55], [0.0, 7.73, 13.79], [3.65, 1.27, 16.0], [2.76, 0.03, 18.27], [2.74, 3.87, 7.17], [1.82, 2.58, 9.32], [2.74, 3.87, 11.55], [1.82, 2.58, 13.78], [2.73, 3.89, 15.99], [1.83, 2.59, 18.17], [1.82, 6.45, 7.17], [0.91, 5.16, 9.32], [1.82, 6.45, 11.55], [0.91, 5.17, 13.79], [1.82, 6.45, 16.04], [0.88, 5.15, 18.3], [3.13, 2.6, 33.15], [3.13, 0.02, 32.83], [4.5, 1.31, 31.04], [1.77, 6.47, 30.26], [3.13, 0.02, 28.09], [0.4, 0.02, 28.05], [4.5, 1.31, 25.85], [1.77, 1.31, 25.09], [0.39, 0.02, 23.45], [3.11, 0.02, 22.61], [1.76, 6.46, 20.44], [4.41, 1.3, 20.46], [0.4, 0.02, 33.15], [3.13, 5.18, 32.83], [-0.97, 6.47, 31.04], [-0.97, 3.89, 30.26], [3.13, 5.18, 28.09], [0.4, 5.18, 28.05], [-0.97, 6.47, 25.85], [1.77, 6.47, 25.09], [0.41, 5.18, 23.45], [3.17, 5.18, 22.61], [-0.77, 3.89, 20.45], [-0.99, 6.47, 20.4], [0.4, 5.18, 33.15], [0.4, 2.6, 32.83], [1.77, 3.89, 31.04], [1.77, 1.31, 30.26], [0.4, 2.6, 28.09], [3.14, 2.6, 28.05], [1.77, 3.89, 25.85], [-0.97, 3.89, 25.09], [3.13, 2.6, 23.45], [0.4, 2.6, 22.67], [1.6, 1.31, 20.45], [1.88, 3.89, 20.47]], "relaxed_positions_A": [[0.91, 1.29, 7.17], [0.0, 0.0, 9.32], [0.91, 1.29, 11.55], [-2.73, 7.73, 13.79], [0.92, 1.28, 16.0], [0.04, 0.03, 18.3], [0.0, 3.87, 7.17], [-0.91, 2.58, 9.32], [0.0, 3.87, 11.55], [4.56, 2.58, 13.78], [-0.0, 3.88, 15.99], [4.55, 2.58, 18.16], [-0.91, 6.45, 7.17], [-1.82, 5.16, 9.32], [-0.91, 6.45, 11.55], [3.64, 5.16, 13.78], [-0.91, 6.45, 16.06], [3.63, 5.13, 18.24], [3.65, 1.29, 7.17], [2.74, 0.0, 9.32], [3.65, 1.29, 11.55], [0.0, 7.74, 13.78], [3.66, 1.27, 16.0], [2.76, 0.04, 18.26], [2.74, 3.87, 7.17], [1.82, 2.58, 9.32], [2.74, 3.87, 11.55], [1.82, 2.58, 13.78], [2.73, 3.89, 15.99], [1.84, 2.59, 18.16], [1.82, 6.45, 7.17], [0.91, 5.16, 9.32], [1.82, 6.45, 11.55], [0.91, 5.17, 13.79], [1.82, 6.45, 16.04], [0.88, 5.13, 18.28], [3.13, 2.58, 33.22], [3.12, -0.0, 32.9], [4.49, 1.29, 31.11], [1.76, 6.44, 30.33], [3.13, 0.0, 28.17], [0.39, -0.0, 28.12], [4.5, 1.29, 25.92], [1.76, 1.29, 25.16], [0.39, -0.01, 23.53], [3.1, 0.01, 22.64], [1.79, 6.44, 20.41], [4.47, 1.28, 20.48], [0.39, -0.0, 33.22], [3.12, 5.16, 32.9], [-0.98, 6.45, 31.11], [-0.98, 3.87, 30.33], [3.13, 5.16, 28.17], [0.39, 5.16, 28.12], [-0.97, 6.45, 25.92], [1.76, 6.45, 25.16], [0.4, 5.17, 23.53], [3.16, 5.15, 22.65], [-0.89, 3.86, 20.47], [-0.95, 6.45, 20.38], [0.39, 5.16, 33.22], [0.39, 2.58, 32.9], [1.76, 3.87, 31.11], [1.76, 1.29, 30.33], [0.39, 2.58, 28.17], [3.13, 2.58, 28.12], [1.76, 3.87, 25.92], [-0.97, 3.87, 25.16], [3.13, 2.58, 23.52], [0.39, 2.58, 22.72], [1.66, 1.3, 20.46], [1.76, 3.87, 20.51]], "largest_force_eV_per_A": 0.051}, "run_times": ["structure search with the learned potential PET-MAD and D3 (72 atoms): 120 s on 16 vCPUs (AMD EPYC).", "r²SCAN+rVV10 relaxation of a slab in our DFT code, 5 runs (36 to 72 atoms): 23 to 335 s each on 16 vCPUs (AMD EPYC).", "r²SCAN+rVV10 single point of a slab in our DFT code, 5 runs (36 to 72 atoms): 24 to 281 s each on 16 vCPUs (AMD EPYC, Intel Xeon)."]}